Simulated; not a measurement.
{"series": "Exchange of hmds in InEt2(hmds) with a co-reactant, in the gas", "what_changes": "the co-reactant", "about": "These values are gathered from the members' own records, and the series may have further members that aren't given here. A pair of members is compared in the methods that have both. The methods disagree on it if two put it in opposite orders, each by more than any stated margin, and it's otherwise too close to tell if one is within that margin. Signs are counted likewise. A percentage is null where the mean size is within the margin. Agreement between methods doesn't show that they're right.", "quantities": [{"quantity": "the reaction's enthalpy at 298 K, in kJ/mol", "methods_and_checks": ["Single points, in Gaussian bases, on PBE0-D3(BJ) structures, with shared vibrational and spin–orbit terms. CCSD(T) is in a triple-zeta basis, with MP2's correction to quadruple zeta. A member may never have been made. The check that follows covers only the members that are marked as within it. On 30 measured exchange enthalpies (nearly all the mean, per ligand, of replacing all of a centre's halides, methyls or hydrides with HF or water), ωB97M-V is off by a mean of 5 kJ/mol (11%), and passes the marks that were set beforehand."], "members": [{"member": "HF, which leaves F on the centre and gives H–hmds", "ωB97M-V": -44.8, "PBE0-D3(BJ)": -43.2, "r²SCAN-D4": -55.4, "ωB97M(2)": -44.0, "CCSD(T)": -34.3}, {"member": "NH3, which leaves NH2 on the centre and gives H–hmds", "ωB97M-V": 25.5, "PBE0-D3(BJ)": 26.2, "r²SCAN-D4": 23.6, "ωB97M(2)": 25.2, "CCSD(T)": 28.8}, {"member": "H2O, which leaves OH on the centre and gives H–hmds", "ωB97M-V": 2.3, "PBE0-D3(BJ)": 3.3, "r²SCAN-D4": -5.5, "ωB97M(2)": 0.5, "CCSD(T)": 6.8}], "agreement": {"margin": 4.0, "all methods": {"on_each_member's_sign": {"agree": 2, "disagree": 1}, "on_each_pair's_order": {"agree": 3, "disagree": 0}}, "PBE0-D3(BJ) against ωB97M-V": {"on_each_member's_sign": {"agree": 2, "disagree": 0, "too_close_to_tell": 1}, "on_each_pair's_order": {"agree": 3, "disagree": 0}, "mean_difference": 1.1, "mean_absolute_difference_as_percent_of_the_mean_size": 4.5, "mean_absolute_difference_in_changes_between_members_as_percent_of_their_mean_size": 1.3}, "r²SCAN-D4 against ωB97M-V": {"on_each_member's_sign": {"agree": 2, "disagree": 0, "too_close_to_tell": 1}, "on_each_pair's_order": {"agree": 3, "disagree": 0}, "mean_difference": -6.77, "mean_absolute_difference_as_percent_of_the_mean_size": 28.0, "mean_absolute_difference_in_changes_between_members_as_percent_of_their_mean_size": 12.4}, "ωB97M(2) against ωB97M-V": {"on_each_member's_sign": {"agree": 2, "disagree": 0, "too_close_to_tell": 1}, "on_each_pair's_order": {"agree": 3, "disagree": 0}, "mean_difference": -0.433, "mean_absolute_difference_as_percent_of_the_mean_size": 4.0, "mean_absolute_difference_in_changes_between_members_as_percent_of_their_mean_size": 3.7}, "CCSD(T) against ωB97M-V": {"on_each_member's_sign": {"agree": 2, "disagree": 0, "too_close_to_tell": 1}, "on_each_pair's_order": {"agree": 3, "disagree": 0}, "mean_difference": 6.1, "mean_absolute_difference_as_percent_of_the_mean_size": 25.2, "mean_absolute_difference_in_changes_between_members_as_percent_of_their_mean_size": 10.2}}}, {"quantity": "the saddle point's enthalpy over the separate reactants at 298 K, in kJ/mol", "methods_and_checks": ["Single points, in Gaussian bases, on PBE0-D3(BJ) structures, with shared vibrational and spin–orbit terms. CCSD(T) is in a triple-zeta basis, with MP2's correction to quadruple zeta. A member may never have been made. The check that follows covers only the members that are marked as within it. A check on 9 measured activation energies (of β-hydride elimination from alkyls of B, Al and Ga, and of the decay of SiH4, Si2H6 and GeH4) missed its marks, as only 5 gave a saddle in PBE0. With ωB97M-V added for such saddles, 9 of the same cases give one, and ωB97M-V is off by a mean of 10 kJ/mol (6.3%), and most on Si2H6, whose saddle lies under its products. Its changes between like molecules are 83% off, and too few are clear for a verdict. Any complex of the two reactants isn't calculated here. Where a Lewis acid meets a base such as NH3 or H2O, the barrier from their complex can be higher by 100 kJ/mol or more."], "members": [{"member": "NH3, which leaves NH2 on the centre and gives H–hmds", "note": "In enthalpy the saddle lies below the separate products, so parting those takes more than this barrier.", "ωB97M-V": 3.2, "PBE0-D3(BJ)": -5.8, "r²SCAN-D4": -8.2, "ωB97M(2)": 2.7, "CCSD(T)": 2.9}, {"member": "H2O, which leaves OH on the centre and gives H–hmds", "note": "The saddle lies below the separate reactants, which first bind to each other. In enthalpy the saddle lies below the separate products, so parting those takes more than this barrier.", "ωB97M-V": -22.8, "PBE0-D3(BJ)": -28.3, "r²SCAN-D4": -35.2, "ωB97M(2)": -22.8, "CCSD(T)": -20.7}], "agreement": {"margin": 4.0, "all methods": {"on_each_member's_sign": {"agree": 1, "disagree": 0, "too_close_to_tell": 1}, "on_each_pair's_order": {"agree": 1, "disagree": 0}}, "PBE0-D3(BJ) against ωB97M-V": {"on_each_member's_sign": {"agree": 1, "disagree": 0, "too_close_to_tell": 1}, "on_each_pair's_order": {"agree": 1, "disagree": 0}, "mean_difference": -7.25, "mean_absolute_difference_as_percent_of_the_mean_size": 55.8, "mean_absolute_difference_in_changes_between_members_as_percent_of_their_mean_size": 13.5}, "r²SCAN-D4 against ωB97M-V": {"on_each_member's_sign": {"agree": 1, "disagree": 0, "too_close_to_tell": 1}, "on_each_pair's_order": {"agree": 1, "disagree": 0}, "mean_difference": -11.9, "mean_absolute_difference_as_percent_of_the_mean_size": 91.5, "mean_absolute_difference_in_changes_between_members_as_percent_of_their_mean_size": 3.8}, "ωB97M(2) against ωB97M-V": {"on_each_member's_sign": {"agree": 1, "disagree": 0, "too_close_to_tell": 1}, "on_each_pair's_order": {"agree": 1, "disagree": 0}, "mean_difference": -0.25, "mean_absolute_difference_as_percent_of_the_mean_size": 1.9, "mean_absolute_difference_in_changes_between_members_as_percent_of_their_mean_size": 1.9}, "CCSD(T) against ωB97M-V": {"on_each_member's_sign": {"agree": 1, "disagree": 0, "too_close_to_tell": 1}, "on_each_pair's_order": {"agree": 1, "disagree": 0}, "mean_difference": 0.9, "mean_absolute_difference_as_percent_of_the_mean_size": 9.2, "mean_absolute_difference_in_changes_between_members_as_percent_of_their_mean_size": 9.2}}}]}